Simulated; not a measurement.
{"formula": "LaZn2Al2", "space_group": "P4/nmm", "property": "electric field gradients and quadrupole couplings", "method": {"name": "r²SCAN", "program": "dft", "known_error": "In our tests on 74 crystals, 83 quadrupole couplings of various elements lay typically 10% from the measured ones, and within 25% four times in five, though small ones can be far off."}, "notes": ["The gradients are for atoms at rest. Vzz is the tensor's principal value of largest size. A coupling is the size of eQVzz/h, for the isotope's tabulated quadrupole moment Q (Stone, IAEA, INDC(NDS)-0833, 2021). A site's number counts its element's sites in the structure's order."], "caution": "Some of these results are doubtful; see the notes after them.", "values": {"sites": {"La": {"Vzz_1e21_V_per_m2": 5.41, "asymmetry": 0.0, "isotope": "139La", "quadrupole_coupling_size_MHz": 26.9, "highest_NQR_line_MHz": 5.77}, "Zn1": {"Vzz_1e21_V_per_m2": -4.01, "asymmetry": 0.0, "isotope": "67Zn", "quadrupole_coupling_size_MHz": 11.8, "highest_NQR_line_MHz": 3.55}, "Zn2": {"Vzz_1e21_V_per_m2": 0.22, "asymmetry": 0.0, "isotope": "67Zn", "quadrupole_coupling_size_MHz": 0.637, "highest_NQR_line_MHz": 0.191}, "Al1": {"Vzz_1e21_V_per_m2": -1.92, "asymmetry": 0.0, "Vzz_axis": "along c", "isotope": "27Al", "quadrupole_coupling_size_MHz": 6.8, "highest_NQR_line_MHz": 2.04}, "Al2": {"Vzz_1e21_V_per_m2": 0.24, "asymmetry": 0.0, "Vzz_axis": "along c (towards a neighbouring Zn)", "isotope": "27Al", "quadrupole_coupling_size_MHz": 0.858, "highest_NQR_line_MHz": 0.257}}}, "structure": {"origin_choice": 2, "cell": {"a": 4.311, "c": 10.703}, "sites": [["La", "2c", 0.25, 0.25, 0.2464], ["Zn", "2a", 0.75, 0.25, 0], ["Zn", "2c", 0.25, 0.25, 0.6359], ["Al", "2b", 0.75, 0.25, 0.5], ["Al", "2c", 0.25, 0.25, 0.8707]], "relaxed_in": "r²SCAN", "starting_structure": "a calculated one from the Alexandria database"}, "ground_state": {"method": "r²SCAN", "program": "dft", "energy_above_hull_meV_per_atom": 24, "magnetic_order": "none"}, "notes_on_the_results": {"notes": ["At Al2, a coarser mesh of k-points changes the gradient by 9%.", "By Löwdin's projections, Al1's p orbital along the axis of Vzz holds 1.01 electrons, and the two across it 0.81 each on average; Al2's p orbital along the axis of Vzz holds 0.99 electrons, and the two across it 0.98 each on average. These counts move charge from anions to cations, so they compare only between sites with like neighbours, and to about 0.03 electron. In our tests an imbalance of under 0.2 electron followed the gradient poorly.", "At La, Zn1 and Zn2, a coarser mesh of k-points may change the gradient by up to a quarter, or by 0.04 × 10²¹ V/m² where it is small.", "The remaining notes are on the crystal's structure and ground state.", "The crystal lies 24 meV per atom above another structure of this formula, a measured one (COD 1523892) in space group I4/mmm."]}, "run_times": {"this_property": ["r²SCAN single point with electric field gradients, 2 runs (10 atoms): 5 s (968 k-points) and 28 s (1,960 k-points) on 16 vCPUs.", "r²SCAN single point (10 atoms, 432 k-points): 30 s on 4 vCPUs (Intel Xeon).", "Together these used 11 vCPU-minutes."]}}